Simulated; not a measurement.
{"formula": "SrZn2F7", "space_group": "Cmmm", "property": "Bader charges", "method": {"name": "r²SCAN, with Bader's analysis of the density", "program": "our DFT code", "known_error": "In our tests on over 100 crystals, our DFT code's and VASP's mean charges of an element differed by 0.01 e in the median, and by about 0.3 e at most, in perchlorates, where our DFT code's match a calculation with all the electrons."}, "notes": ["Sites are numbered by element in the order of the structure's list, and are given only where an element's atoms differ by 0.05 e or more.", "A Bader charge is not an oxidation state: in a salt it's usually smaller, and in an alloy it also counts how the atoms share the space.", "Our own script averages the atoms' charges, and gives any maximum of the density on a bond between two like atoms of a non-metal or metalloid to those atoms.", "Electrons between the atoms, as in an electride, count as an atom's unless the density has a maximum there.", "The remaining notes are on the crystal's structure and ground state.", "r²SCAN can give a metal moments that are too large, or that the real one lacks, and can choose the wrong order."], "caution": "The crystal's structure or ground state is in some doubt; see the notes after the results.", "values": {"mean_charges_e": {"Sr": 1.76, "Zn": 1.64, "F": -0.72}, "charges_of_unlike_sites_e": {"F1": -0.72, "F2": -0.72, "F3": -0.66, "F4": -0.74}, "mean_basin_volumes_Å3": {"Sr": 17.5, "Zn": 7.7, "F": 12.9}}, "structure": {"cell": {"a": 6.428, "b": 10.079, "c": 7.584}, "sites": [["Sr", "2a", 0, 0, 0], ["Sr", "2d", 0, 0, 0.5], ["Zn", "8n", 0, 0.3119, 0.2524], ["F", "4i", 0, 0.3233, 0], ["F", "4j", 0, 0.2654, 0.5], ["F", "4l", 0, 0.5, 0.3178], ["F", "16r", 0.185, 0.1347, 0.2397]], "relaxed_in": "r²SCAN", "starting_structure": "a calculated one from the Alexandria database"}, "ground_state": {"method": "r²SCAN", "program": "our DFT code", "energy_above_hull_meV_per_atom": 82, "magnetic_order": "ferromagnetic"}, "notes_on_the_results": {"notes": ["The remaining notes are on the crystal's structure and ground state.", "The crystal's relaxation began in space group Cmmm with 10 atoms in the primitive cell, and didn't keep that symmetry.", "The ground state's Fermi level lies about 0.4 eV below a gap of about 5.6 eV, with 2 holes between them for every 20 atoms. The crystal's carriers and moments are those of holes in its anions' p bands. A functional without exact exchange spreads such holes too far, and so can a hybrid on the same symmetric structure. A real crystal would probably trap them, on single anions or in bonds between two, and not be a magnetic metal."]}, "run_times": {"this_property": ["Our DFT code, r²SCAN single point with Bader charges (40 atoms, 192 k-points, spin-polarised): 3.3 min on 16 vCPUs (AMD EPYC)."]}}